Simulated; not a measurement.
{"material": "P4/mmm TiAlN₂(001) [rock salt (100)] on Fm-3m TaN(100)", "family": "joints between two conductors", "design": {"substrate": "TaN Fm-3m", "film": "TiAlN2", "fit": 1}, "method": "One abrupt interface between two stoichiometric slabs in vacuum, at 0 K, with the film strained to the substrate. Indices are on the axes of each space group's standard setting. Each crystal was relaxed beforehand in r²SCAN+rVV10 in VASP. The learned potential PET-MAD ranked its faces and endings, and with D3 chose the arrangement, and but for magnetic metals and some other magnets set the film's thinning and inner displacements and each slab's far face, which DFT holds as they are. r²SCAN+rVV10 in our DFT code (PAW, 480 eV, dipole correction) relaxed up to 6 Å on each side of the interface, and the same atoms of each slab alone, for up to three pairs of endings. The values are those of the pair with the highest work of separation less the cost of its two cuts, which is the potential's less what the bare slabs gain in DFT.", "check_against_measurements": {"summary": "The works were compared with published values for 30 pairs. The 6 pairs of solid elements, whose values rest on estimated surface energies, were 0.27 J/m² off (root mean square), but the 24 of a metal on a carbide, nitride or boride, mostly measured as liquid drops and then raised by 28% (the median by which the solid metals' calculated surface energies exceed their liquids' measured surface tensions), were 1.3 J/m² too high on average, and their differences hardly beat predicting none (1.15 against 1.26 J/m²). The work functions of 41 faces, nearly all of elements, were 0.31 eV off, and 0.11 eV too low on average. Works between other compounds, and the distance, are unchecked. About a fifth of the library was added after this comparison: most of its magnets, ordered alloys and semimetals, every crystal of over 24 atoms, and those with Pr, Nd or a noble gas.", "properties": {"work of separation": {"bar": "missed, with an error in a change of 1.18 J/m², against a bar of 0.45 and 1.44 for predicting no change", "least_change_taken_as_resolved": "1.45 J/m²"}, "contact potential": {"bar": "missed, with an error in a change of 0.41 eV, against a bar of 0.30 and 0.82 for predicting no change", "least_change_taken_as_resolved": "0.45 eV"}}}, "warnings": ["Under this face, TiAlN₂'s ordered cell has planes with unlike shares of Al and Ti, where a random alloy's are alike. So its bare levels and the values belong to this ordering and ending, and needn't be the alloy's.", "TiAlN₂ is a small ordered cell, which stands for a crystal whose mixed atoms are usually disordered.", "Nothing tests how far the two crystals would react in time, or whether this interface could be grown. Other faces, endings or oxygen contents can give very different values."], "substrate": {"formula": "TaN", "space_group": "Fm-3m", "lattice_lengths_A": [4.389, 4.389, 4.389], "face": "(100)", "cells_in_the_ending": 1, "outer_planes_before_relaxing": "TaN, TaN at 2.2 Å", "on_the_relaxed_bare_face": "each element's outermost atom lies at a depth of 0.0 Å for N and 0.4 Å for Ta", "bare_work_function_eV": 3.1}, "film": {"formula": "TiAlN2", "space_group": "P4/mmm", "lattice_lengths_A": [2.923, 2.923, 4.207], "face": "(001)", "cells_in_the_ending": 1, "outer_planes_before_relaxing": "TiN, AlN at 2.1 Å", "on_the_relaxed_bare_face": "each element's outermost atom lies at a depth of 0.0 Å for N, 0.0 Å for Ti and 2.1 Å for Al", "note": "The lattice lengths are the unstrained crystal's, and the bare levels the strained film's.", "bare_work_function_eV": 1.65}, "fit": "9 cells of TiAlN₂(001) on 8 of TaN(100), with [010] along [001], in 77.0 Å² and 204 atoms; the film is strained by +0.1% and +0.1% in the plane and +0.2% along its normal", "values": {"work_of_separation_J_per_m2": 1.94, "shortest_distance_across_A": 2.15, "contact_potential_eV": -1.46}, "standard_errors": {}, "definitions": {"work_of_separation_J_per_m2": "The energy to part the interface into two relaxed slabs, with the film still strained.", "shortest_distance_across_A": "The shortest distance between an atom of the substrate and one of the film.", "contact_potential_eV": "The film's work function less the substrate's, on the bare faces that join."}, "search": ["the learned potential PET-MAD, with D3's dispersion, relaxed 32 placings of 2 pairs of endings, and has a work of separation of 1.52 J/m² for this one", "TaN ends, before relaxing and in one cell of its face, in TaN, TaN at 2.2 Å", "TiAlN₂ ends, before relaxing and in one cell of its face, in TiN, AlN at 2.1 Å", "TiAlN₂'s indices are on its ordered cell's axes, and its (001) is the (100) face of its parent rock salt"], "other_endings": ["in the same DFT with TiAlN₂ ending in AlN, TiN at 2.1 Å, which ranks 0.75 J/m² behind: contact potential −0.53 eV and work of separation 1.20 J/m², with a bare work function of 2.57 eV for TiAlN₂ and Al–N nearest across (its joined cell's furthest atom, of N, moved 0.88 Å)"], "bonding": "shortest distance across 2.15 Å (Ti–N, the film's atom first); contacts within 1.17 times their covalent radii and 0.7 Å of both atoms' shortest: Ti–N 5.2 per nm² at 2.15 Å, N–Ta 1.3 per nm² at 2.25 Å, Ti–Ta 6.5 per nm² at 2.96–3.14 Å", "structure": {"cell_A": [[6.206, 6.206, 0.0], [-6.206, 6.206, 0.0], [0.0, 0.0, 38.4]], "symbols": "Ta N Ta N Ta N Ta N Ta N Ta N Ta N Ta N Ta N Ta N Ta N Ta N Ta N Ta N Ta N Ta N Ta N Ta N Ta N Ta N Ta N Ta N Ta N Ta N Ta N Ta N Ta N Ta N Ta N Ta N Ta N Ta N Ta N Ta N Ta N Ta N Ta N Ta N Ta N Ta N Ta N Ta N Ta N Ta N Ta N Ta N Ta N Ta N Al N Ti N Al N Ti N Al N Ti N Al N Ti N Al N Ti N Al N Ti N Al N Ti N Al N Ti N Al N Ti N Al N Ti N Al N Ti N Al N Ti N Al N Ti N Al N Ti N Al N Ti N Al N Ti N Al N Ti N Al N Ti N Al N Ti N Al N Ti N Al N Ti N Al N Ti N Al N Ti N Al N Ti N Al N Ti N Al N Ti N Al N Ti N", "substrate_atoms": 96, "positions_from_the_learned_potential_A": [[-1.83, 4.55, 7.26], [2.83, 9.21, 6.9], [2.87, 9.23, 9.19], [-1.79, 4.58, 9.44], [-1.84, 4.57, 11.65], [2.8, 9.22, 11.44], [2.92, 9.29, 13.66], [-1.72, 4.65, 13.94], [-1.74, 4.64, 16.18], [2.93, 9.3, 15.89], [2.85, 9.24, 18.11], [-1.8, 4.58, 18.47], [-1.83, 7.65, 7.26], [-3.38, 6.11, 6.9], [-3.34, 6.13, 9.19], [-1.79, 7.68, 9.44], [-1.84, 7.67, 11.65], [-3.4, 6.11, 11.44], [-3.42, 6.04, 13.64], [-1.88, 7.6, 13.87], [-1.85, 7.61, 16.07], [-3.42, 6.06, 15.88], [-3.35, 6.16, 18.16], [-1.84, 7.73, 18.18], [1.27, 1.45, 7.26], [5.93, 6.11, 6.9], [5.97, 6.13, 9.19], [1.31, 1.48, 9.44], [1.26, 1.46, 11.65], [5.91, 6.11, 11.44], [6.04, 6.2, 13.65], [1.4, 1.57, 13.86], [1.36, 1.52, 16.06], [6.04, 6.21, 15.84], [5.94, 6.12, 18.09], [1.33, 1.5, 18.16], [1.27, 4.55, 7.26], [-0.28, 3.0, 6.9], [-0.24, 3.02, 9.19], [1.31, 4.58, 9.44], [1.26, 4.57, 11.65], [-0.3, 3.01, 11.44], [-0.33, 2.95, 13.64], [1.23, 4.49, 13.87], [1.23, 4.53, 16.07], [-0.32, 2.96, 15.88], [-0.23, 3.02, 18.16], [1.35, 4.54, 18.16], [1.27, 7.65, 7.26], [-0.28, 6.11, 6.9], [-0.24, 6.13, 9.19], [1.31, 7.68, 9.44], [1.26, 7.67, 11.65], [-0.3, 6.11, 11.44], [-0.17, 6.2, 13.65], [1.39, 7.76, 13.96], [1.36, 7.74, 16.19], [-0.18, 6.2, 15.84], [-0.25, 6.13, 18.09], [1.3, 7.68, 18.49], [1.27, 10.76, 7.26], [-0.28, 9.21, 6.9], [-0.24, 9.23, 9.19], [1.31, 10.79, 9.44], [1.26, 10.77, 11.65], [-0.3, 9.22, 11.44], [-0.3, 9.16, 13.65], [1.23, 10.7, 13.95], [1.25, 10.73, 16.18], [-0.32, 9.17, 15.9], [-0.26, 9.23, 18.17], [1.3, 10.8, 18.48], [4.38, 4.55, 7.26], [2.83, 3.0, 6.9], [2.87, 3.02, 9.19], [4.42, 4.58, 9.44], [4.36, 4.57, 11.65], [2.8, 3.01, 11.44], [2.94, 3.1, 13.66], [4.5, 4.67, 13.87], [4.47, 4.65, 16.07], [2.91, 3.09, 15.88], [2.84, 3.02, 18.86], [4.35, 4.52, 18.17], [4.38, 7.65, 7.26], [2.83, 6.11, 6.9], [2.87, 6.13, 9.19], [4.42, 7.68, 9.44], [4.36, 7.67, 11.65], [2.8, 6.11, 11.44], [2.79, 6.08, 13.65], [4.33, 7.6, 13.95], [4.36, 7.62, 16.19], [2.79, 6.06, 15.9], [2.86, 6.12, 18.18], [4.41, 7.69, 18.48], [-3.36, 5.08, 31.41], [-1.3, 5.08, 31.5], [-1.3, 5.08, 29.34], [-3.36, 5.08, 29.34], [-3.36, 5.08, 27.26], [-1.3, 5.08, 27.26], [-1.29, 5.08, 25.16], [-3.36, 5.08, 25.2], [-3.36, 5.1, 23.06], [-1.3, 5.08, 23.13], [-1.3, 5.08, 20.66], [-3.36, 5.06, 21.12], [-1.29, 7.15, 31.41], [0.77, 7.15, 31.5], [0.77, 7.15, 29.34], [-1.3, 7.15, 29.34], [-1.3, 7.15, 27.26], [0.77, 7.15, 27.26], [0.77, 7.14, 25.16], [-1.29, 7.15, 25.2], [-1.26, 7.11, 23.05], [0.78, 7.15, 23.12], [0.77, 7.15, 20.69], [-1.29, 7.14, 21.12], [0.77, 9.22, 31.41], [2.84, 9.22, 31.5], [2.84, 9.21, 29.34], [0.77, 9.21, 29.34], [0.77, 9.22, 27.26], [2.84, 9.22, 27.26], [2.84, 9.21, 25.17], [0.77, 9.22, 25.2], [0.75, 9.22, 23.06], [2.84, 9.21, 23.14], [2.84, 9.21, 21.15], [0.79, 9.22, 21.12], [-1.29, 3.01, 31.41], [0.77, 3.01, 31.5], [0.77, 3.01, 29.34], [-1.3, 3.01, 29.34], [-1.3, 3.01, 27.26], [0.77, 3.01, 27.26], [0.77, 3.01, 25.16], [-1.29, 3.01, 25.2], [-1.27, 3.01, 23.06], [0.78, 3.01, 23.13], [0.76, 3.01, 21.03], [-1.31, 3.01, 21.12], [0.77, 5.08, 31.41], [2.84, 5.08, 31.5], [2.84, 5.08, 29.34], [0.77, 5.08, 29.34], [0.77, 5.08, 27.26], [2.84, 5.08, 27.26], [2.84, 5.08, 25.16], [0.77, 5.08, 25.2], [0.73, 5.11, 23.05], [2.84, 5.07, 23.12], [2.84, 5.09, 21.02], [0.77, 5.08, 21.11], [2.84, 7.15, 31.41], [4.91, 7.15, 31.5], [4.91, 7.15, 29.34], [2.84, 7.15, 29.34], [2.84, 7.15, 27.26], [4.91, 7.15, 27.26], [4.91, 7.14, 25.16], [2.84, 7.14, 25.2], [2.84, 7.12, 23.06], [4.91, 7.15, 23.12], [4.91, 7.15, 20.68], [2.84, 7.16, 21.11], [0.77, 0.94, 31.41], [-3.37, 7.15, 31.5], [-3.36, 7.15, 29.34], [0.77, 0.94, 29.34], [0.77, 0.94, 27.26], [-3.36, 7.15, 27.26], [-3.36, 7.15, 25.16], [0.77, 0.94, 25.2], [0.74, 0.9, 23.05], [-3.37, 7.16, 23.13], [-3.36, 7.13, 21.03], [0.77, 0.94, 21.11], [2.84, 3.01, 31.41], [-1.3, 9.22, 31.5], [-1.3, 9.21, 29.34], [2.84, 3.01, 29.34], [2.84, 3.01, 27.26], [-1.3, 9.22, 27.26], [-1.3, 9.22, 25.16], [2.84, 3.01, 25.2], [2.84, 3.01, 23.09], [-1.31, 9.22, 23.12], [-1.29, 9.22, 21.02], [2.84, 3.01, 21.05], [4.91, 5.08, 31.41], [0.77, 11.28, 31.5], [0.77, 11.28, 29.34], [4.91, 5.08, 29.34], [4.91, 5.08, 27.26], [0.77, 11.28, 27.26], [0.77, 11.29, 25.16], [4.91, 5.08, 25.2], [4.95, 5.12, 23.05], [0.78, 11.28, 23.12], [0.77, 11.29, 20.68], [4.92, 5.08, 21.11]], "relaxed_positions_A": [[-1.83, 4.55, 7.26], [2.83, 9.21, 6.9], [2.87, 9.23, 9.19], [-1.79, 4.58, 9.44], [-1.84, 4.57, 11.65], [2.8, 9.22, 11.44], [2.9, 9.18, 13.63], [-1.71, 4.47, 13.94], [-1.8, 4.52, 16.18], [2.89, 9.16, 15.89], [2.84, 9.16, 18.06], [-1.76, 4.52, 18.51], [-1.83, 7.65, 7.26], [-3.38, 6.11, 6.9], [-3.34, 6.13, 9.19], [-1.79, 7.68, 9.44], [-1.84, 7.67, 11.65], [-3.4, 6.11, 11.44], [-3.28, 5.94, 13.6], [-1.91, 7.69, 13.78], [-1.73, 7.6, 15.94], [-3.34, 6.1, 15.88], [-3.31, 6.1, 18.16], [-1.84, 7.68, 18.05], [1.27, 1.45, 7.26], [5.93, 6.11, 6.9], [5.97, 6.13, 9.19], [1.31, 1.48, 9.44], [1.26, 1.46, 11.65], [5.91, 6.11, 11.44], [6.03, 6.21, 13.69], [1.51, 1.44, 13.77], [1.26, 1.43, 15.92], [5.95, 6.02, 15.85], [5.99, 6.07, 18.03], [1.39, 1.46, 18.04], [1.27, 4.55, 7.26], [-0.28, 3.0, 6.9], [-0.24, 3.02, 9.19], [1.31, 4.58, 9.44], [1.26, 4.57, 11.65], [-0.3, 3.01, 11.44], [-0.27, 2.81, 13.64], [1.11, 4.5, 13.74], [1.41, 4.49, 15.88], [-0.23, 3.0, 15.92], [-0.22, 2.93, 18.17], [1.37, 4.47, 17.99], [1.27, 7.65, 7.26], [-0.28, 6.11, 6.9], [-0.24, 6.13, 9.19], [1.31, 7.68, 9.44], [1.26, 7.67, 11.65], [-0.3, 6.11, 11.44], [-0.26, 6.2, 13.68], [1.44, 7.55, 13.95], [1.31, 7.64, 16.18], [-0.19, 6.02, 15.85], [-0.22, 6.09, 18.03], [1.32, 7.61, 18.55], [1.27, 10.76, 7.26], [-0.28, 9.21, 6.9], [-0.24, 9.23, 9.19], [1.31, 10.79, 9.44], [1.26, 10.77, 11.65], [-0.3, 9.22, 11.44], [-0.13, 9.04, 13.62], [1.3, 10.71, 13.92], [1.35, 10.72, 16.17], [-0.24, 9.2, 15.89], [-0.25, 9.15, 18.16], [1.32, 10.73, 18.52], [4.38, 4.55, 7.26], [2.83, 3.0, 6.9], [2.87, 3.02, 9.19], [4.42, 4.58, 9.44], [4.36, 4.57, 11.65], [2.8, 3.01, 11.44], [2.88, 3.15, 13.77], [4.64, 4.5, 13.74], [4.34, 4.51, 15.87], [2.88, 2.91, 16.01], [2.87, 3.0, 18.74], [4.39, 4.47, 17.99], [4.38, 7.65, 7.26], [2.83, 6.11, 6.9], [2.87, 6.13, 9.19], [4.42, 7.68, 9.44], [4.36, 7.67, 11.65], [2.8, 6.11, 11.44], [2.88, 5.91, 13.69], [4.32, 7.54, 13.95], [4.43, 7.63, 16.19], [2.87, 6.1, 15.94], [2.89, 6.06, 18.17], [4.43, 7.61, 18.54], [-3.31, 5.03, 31.5], [-1.25, 5.03, 31.59], [-1.25, 5.03, 29.43], [-3.31, 5.03, 29.43], [-3.31, 5.03, 27.35], [-1.24, 5.03, 27.35], [-1.24, 5.04, 25.24], [-3.31, 5.03, 25.28], [-3.31, 5.06, 23.08], [-1.24, 5.03, 23.2], [-1.24, 5.04, 20.54], [-3.31, 5.0, 21.14], [-1.24, 7.1, 31.5], [0.82, 7.1, 31.59], [0.82, 7.09, 29.43], [-1.25, 7.09, 29.43], [-1.24, 7.1, 27.35], [0.82, 7.1, 27.35], [0.82, 7.09, 25.24], [-1.25, 7.1, 25.29], [-1.2, 7.05, 23.03], [0.82, 7.09, 23.19], [0.81, 7.09, 20.57], [-1.24, 7.09, 21.09], [0.82, 9.17, 31.5], [2.89, 9.16, 31.59], [2.89, 9.16, 29.43], [0.82, 9.16, 29.43], [0.82, 9.16, 27.35], [2.89, 9.16, 27.35], [2.89, 9.16, 25.23], [0.82, 9.16, 25.27], [0.79, 9.17, 23.08], [2.89, 9.16, 23.21], [2.9, 9.17, 21.2], [0.85, 9.17, 21.14], [-1.24, 2.96, 31.5], [0.82, 2.96, 31.59], [0.82, 2.96, 29.43], [-1.25, 2.96, 29.43], [-1.24, 2.96, 27.35], [0.82, 2.96, 27.35], [0.82, 2.96, 25.23], [-1.24, 2.96, 25.27], [-1.21, 2.96, 23.08], [0.84, 2.96, 23.16], [0.8, 2.96, 20.95], [-1.27, 2.96, 21.13], [0.82, 5.03, 31.5], [2.89, 5.03, 31.59], [2.89, 5.03, 29.43], [0.82, 5.03, 29.43], [0.82, 5.03, 27.35], [2.89, 5.03, 27.35], [2.89, 5.03, 25.23], [0.83, 5.02, 25.29], [0.78, 5.07, 23.03], [2.89, 5.01, 23.16], [2.89, 5.05, 20.95], [0.81, 5.04, 21.09], [2.89, 7.1, 31.5], [4.96, 7.1, 31.59], [4.96, 7.09, 29.43], [2.89, 7.09, 29.43], [2.89, 7.1, 27.35], [4.96, 7.1, 27.35], [4.97, 7.09, 25.24], [2.89, 7.09, 25.27], [2.89, 7.06, 23.07], [4.96, 7.09, 23.19], [4.98, 7.09, 20.56], [2.89, 7.12, 21.13], [0.82, 0.89, 31.5], [-3.32, 7.1, 31.59], [-3.31, 7.09, 29.43], [0.82, 0.89, 29.43], [0.82, 0.89, 27.35], [-3.31, 7.1, 27.35], [-3.31, 7.09, 25.23], [0.83, 0.89, 25.29], [0.78, 0.85, 23.03], [-3.31, 7.11, 23.17], [-3.32, 7.07, 20.96], [0.82, 0.88, 21.09], [2.89, 2.96, 31.5], [-1.25, 9.16, 31.59], [-1.25, 9.16, 29.43], [2.89, 2.96, 29.43], [2.89, 2.96, 27.35], [-1.24, 9.16, 27.35], [-1.24, 9.16, 25.23], [2.89, 2.96, 25.28], [2.89, 2.96, 23.07], [-1.26, 9.16, 23.16], [-1.22, 9.17, 20.96], [2.89, 2.95, 20.99], [4.96, 5.03, 31.5], [0.82, 11.23, 31.59], [0.82, 11.23, 29.43], [4.96, 5.03, 29.43], [4.96, 5.03, 27.35], [0.82, 11.23, 27.35], [0.81, 11.24, 25.24], [4.96, 5.02, 25.29], [5.01, 5.07, 23.03], [0.82, 11.24, 23.19], [0.82, 11.24, 20.55], [4.97, 5.03, 21.09]], "largest_force_eV_per_A": 0.079}, "run_times": ["structure search with the learned potential PET-MAD and D3 (204 atoms): 471 s on 16 vCPUs (AMD EPYC).", "r²SCAN+rVV10 relaxation of a slab in our DFT code, 6 runs (96 to 204 atoms): 57 to 970 s each on 16 vCPUs (AMD EPYC, Intel Xeon).", "r²SCAN+rVV10 single point of a slab in our DFT code, 5 runs (96 to 204 atoms): 73 to 320 s each on 16 vCPUs (AMD EPYC, Intel Xeon)."]}